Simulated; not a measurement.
{"material": "amorphous SiO₂/largely crystalline HfO₂ with an oxide layer of 75% Be and 25% Ce", "family": "dipole layers between amorphous silica and largely crystalline hafnia", "design": {"dopant": "Be", "codopant": "Ce", "share": 25}, "added_cations_1e14_per_cm2": {"Be": 5.44, "Ce": 1.81}, "method": "Learned potentials made this structure. NEP89 quenched the two films, and PET-MAD relaxed them, and then, with every mass set to 25 u, melted the middle of the stack at 5000 K, held it at 3200 K for 4.5 ps, cooled it to 1400 K in 9 ps and then to 100 K, and relaxed it. r²SCAN at 500 eV (PAW, Γ point, dipole correction) then relaxed it for up to 12 steps, towards 0.12 eV/Å. Atoms tagged 0 stayed where the potentials put them, and those tagged 2 moved as one body. The undoped stacks' and crystalline oxides' values were calculated beforehand in the DFT code, with the same PAW files. A threshold shift is the vacuum step of a blank, which is the same stack with a layer of HfO₂, less this stack's.", "check_against_measurements": "This method missed its check: for six elements, differences between mean shifts were 0.32 V off, where 0.25 was allowed and predicting no change gives 0.44. That supports a large change's direction, and not its size. The other quantities are unchecked. No measured shift was compared for Be. No measured shift was compared for Ce.", "limits": "There is no silicon channel, gate metal or fixed charge, and the layer was put at the interface by hand. The potentials have no explicit long-range electrostatics. PET-MAD's energies favour large dipoles more than r²SCAN's do, so it probably exaggerates differences between layers. The slab's free faces can set its gap. The melt's height is fixed by an assumed volume for each oxide, which the added thickness mostly repeats.", "note": "This is one small glass. Its step scatters from glass to glass by 0.6 to 1.2 V, depending on the layer, so only the mean of many is a prediction. A state's shares are as the DFT code divides it among the atoms, and another division would give other shares.", "zero_of_the_shifts": "The blank only adds HfO₂ to HfO₂, which should shift nothing, yet its vacuum step lies 0.26 ± 0.05 V from that of the stack with no layer, for an unknown cause. So the zero of these shifts is unsure by about that much, and those from the blank were mostly more negative than the measured ones. This layer's mean shift is negative from the blank and positive from the stack with no layer, so the calculation doesn't show which way it moves a threshold.", "threshold_shift_of_all_cells_V": {"mean": -0.1, "standard_error": 0.067, "cells": 124, "mean_from_the_stack_with_no_layer": 0.153}, "r2SCAN": {"vacuum_step_hafnia_less_silica_eV": -2.048, "slab_gap_eV": 1.791, "highest_filled_state_shares": {"O": 0.91, "Si": 0.02, "Hf": 0.02, "Be": 0.0, "Ce": 0.05}, "lowest_empty_state_shares": {"O": 0.04, "Si": 0.0, "Hf": 0.0, "Be": 0.0, "Ce": 0.96}, "threshold_shift_V": 0.219, "largest_force_left_eV_per_angstrom": 0.077, "dopants": {"Be": {"effective_coordination_number": 3.46, "oxygen_bond_angstrom": 1.613, "share_of_its_oxygens_on_Si": 0.32, "share_of_its_oxygens_on_Hf": 0.84}, "Ce": {"effective_coordination_number": 3.89, "oxygen_bond_angstrom": 2.169, "share_of_its_oxygens_on_Si": 0.75, "share_of_its_oxygens_on_Hf": 0.25}}, "Si_O_Si_bridges": 40, "oxygens_on_one_Si": 17, "O_O_bonds": 0}, "structure_from_the_learned_potentials": {"cell_angstrom": [10.5, 10.5, 28.0], "elements": "O O Si O O Si O O O O Si Si O Si O O Si Si Si O Si O O O Si Si O O O O Si Si O O O O Si O O O O O Si O Si Si O Si O O O O Si O O O O O O O O Si O Si Si Si O O Si O O O O O Hf O O O O O O Hf Hf Hf Hf O Hf Hf O O O O O O O Hf O Hf O O O O O O Hf O Hf Hf O O Hf O Hf O O O O O Hf Hf Hf O O Hf O O O Hf O O O Hf Hf O O Hf O O O O Hf Hf O O Be Be O Ce O O Be Be O O O O Ce Be Be O O O", "tags": "100111001101111001110010100101000110100000010100001100010110011111110101211221212111122111112222212112211222112221221111111122221112212212112222111111111111111111", "positions_angstrom": [[8.272, 2.912, 12.193], [4.109, 6.675, 7.444], [1.584, 4.051, 7.967], [9.012, 0.874, 11.069], [4.281, 6.638, 10.311], [1.473, 3.827, 11.157], [2.352, 7.379, 5.69], [8.678, 5.124, 7.584], [4.392, 1.543, 10.365], [8.762, 3.292, 9.652], [1.629, 8.667, 6.411], [4.063, 7.018, 13.844], [9.688, 0.592, 13.956], [1.42, 9.194, 9.468], [1.709, 2.424, 18.499], [1.655, 8.47, 8.037], [7.398, 9.168, 8.5], [0.503, 0.556, 14.815], [8.57, 3.877, 15.219], [1.623, 5.171, 14.573], [3.836, 0.393, 6.268], [2.869, 3.189, 7.499], [0.728, 9.695, 15.744], [0.127, 3.354, 7.803], [0.14, 5.256, 13.721], [7.943, 5.652, 6.22], [7.91, 9.407, 5.4], [10.369, 9.501, 9.71], [6.96, 10.434, 7.58], [2.056, 8.162, 10.54], [5.672, 6.67, 7.863], [6.789, 10.482, 5.959], [5.194, 10.15, 5.718], [2.153, 0.145, 9.58], [5.158, 4.088, 10.912], [5.534, 3.272, 6.625], [9.167, 9.787, 10.725], [0.074, 8.82, 5.923], [6.182, 8.06, 8.559], [6.534, 6.389, 6.532], [7.602, 4.289, 5.347], [2.514, 9.981, 6.017], [3.943, 3.288, 6.269], [4.302, 9.392, 10.176], [9.007, 8.393, 6.126], [3.645, 8.018, 10.861], [3.984, 0.674, 7.874], [2.973, 6.073, 6.438], [8.116, 2.613, 7.25], [3.692, 1.853, 5.515], [7.942, 2.404, 15.256], [1.708, 4.314, 9.605], [9.042, 3.619, 8.098], [3.614, 4.779, 5.615], [7.008, 1.477, 5.314], [0.348, 2.649, 11.118], [8.846, 6.849, 5.573], [0.926, 4.886, 12.244], [4.158, 5.375, 14.007], [8.65, 8.45, 7.724], [5.913, 5.393, 8.831], [3.772, 0.327, 9.488], [7.043, 9.716, 13.456], [9.258, 2.513, 10.981], [4.413, 2.76, 11.478], [5.552, 5.582, 10.432], [9.199, 8.847, 11.997], [7.514, 5.136, 15.113], [7.038, 2.917, 6.084], [7.739, 9.533, 9.994], [1.665, 5.462, 7.189], [5.169, 2.291, 12.857], [0.411, 6.106, 22.679], [9.808, 3.898, 14.211], [3.115, 4.352, 18.462], [8.051, 7.848, 20.67], [5.331, 0.852, 20.866], [4.128, 2.611, 18.999], [8.096, 2.596, 22.625], [4.0, 9.46, 19.058], [0.406, 2.607, 22.684], [5.144, 7.793, 18.158], [8.543, 6.619, 16.43], [1.468, 6.337, 16.363], [5.452, 5.004, 15.95], [0.404, 9.609, 22.686], [6.803, 4.347, 22.252], [3.08, 9.618, 15.381], [9.155, 9.253, 18.997], [3.201, 2.962, 14.641], [1.234, 4.748, 17.642], [8.077, 8.131, 15.313], [8.051, 4.345, 20.667], [8.095, 9.593, 22.631], [5.33, 4.352, 20.862], [1.553, 7.858, 22.256], [0.081, 0.854, 20.868], [0.236, 9.261, 17.651], [2.801, 7.864, 20.67], [6.816, 8.86, 18.518], [5.564, 2.953, 15.57], [8.051, 0.844, 20.672], [5.33, 7.855, 20.864], [3.544, 5.226, 16.663], [7.736, 4.145, 18.572], [0.079, 7.857, 20.87], [4.215, 2.603, 21.151], [6.802, 7.848, 22.255], [5.996, 4.492, 17.776], [0.778, 1.942, 15.724], [1.551, 0.857, 22.26], [8.1, 6.092, 22.625], [9.466, 2.602, 21.154], [4.604, 8.87, 16.613], [5.654, 2.6, 22.679], [2.847, 9.609, 22.63], [6.244, 6.828, 16.767], [7.145, 2.215, 17.916], [0.069, 2.716, 17.504], [6.208, 9.122, 15.288], [3.038, 0.903, 18.549], [1.558, 9.935, 18.938], [3.051, 0.839, 16.562], [7.82, 0.335, 18.204], [2.802, 4.355, 20.666], [2.852, 6.107, 22.62], [2.849, 2.61, 22.628], [9.468, 6.101, 21.153], [2.157, 7.907, 17.64], [9.477, 6.2, 12.951], [8.23, 6.283, 18.598], [9.464, 9.604, 21.157], [6.8, 0.847, 22.257], [6.883, 0.287, 16.385], [5.658, 6.101, 22.676], [4.219, 6.104, 21.148], [4.111, 6.133, 19.063], [0.08, 4.352, 20.868], [9.034, 4.165, 16.834], [10.24, 7.37, 17.302], [1.556, 4.355, 22.254], [4.214, 9.604, 21.155], [5.653, 9.6, 22.683], [2.802, 0.861, 20.673], [8.036, 7.956, 19.097], [6.71, 2.012, 16.311], [9.673, 0.72, 17.496], [7.854, 7.4, 12.851], [2.894, 7.566, 14.901], [10.2, 6.162, 15.255], [2.409, 1.808, 15.26], [2.922, 4.418, 14.292], [9.361, 2.877, 19.089], [2.022, 0.549, 14.182], [2.865, 3.202, 11.732], [4.645, 10.122, 14.434], [7.689, 1.163, 13.273], [4.672, 2.591, 14.311], [2.526, 8.615, 19.036], [5.599, 7.402, 14.228], [6.665, 6.286, 11.381], [3.739, 7.817, 12.47]]}, "structure_after_r2SCAN": {"cell_angstrom": [10.5, 10.5, 28.0], "elements": "O O Si O O Si O O O O Si Si O Si O O Si Si Si O Si O O O Si Si O O O O Si Si O O O O Si O O O O O Si O Si Si O Si O O O O Si O O O O O O O O Si O Si Si Si O O Si O O O O O Hf O O O O O O Hf Hf Hf Hf O Hf Hf O O O O O O O Hf O Hf O O O O O O Hf O Hf Hf O O Hf O Hf O O O O O Hf Hf Hf O O Hf O O O Hf O O O Hf Hf O O Hf O O O O Hf Hf O O Be Be O Ce O O Be Be O O O O Ce Be Be O O O", "tags": "100111001101111001110010100101000110100000010100001100010110011111110101211221212111122111112222212112211222112221221111111122221112212212112222111111111111111111", "positions_angstrom": [[8.157, 3.022, 12.155], [4.109, 6.675, 7.444], [1.584, 4.051, 7.967], [8.925, 0.998, 10.96], [4.216, 6.661, 10.265], [1.448, 3.906, 11.134], [2.352, 7.379, 5.69], [8.678, 5.124, 7.584], [4.374, 1.58, 10.348], [8.734, 3.394, 9.653], [1.629, 8.667, 6.411], [3.956, 7.207, 13.709], [9.59, 0.878, 13.785], [1.396, 9.252, 9.435], [1.655, 2.804, 18.201], [1.655, 8.47, 8.037], [7.398, 9.168, 8.5], [0.437, 0.844, 14.595], [8.48, 4.213, 14.985], [1.541, 5.402, 14.489], [3.836, 0.393, 6.268], [2.869, 3.189, 7.499], [0.651, 9.991, 15.53], [0.127, 3.354, 7.803], [0.118, 5.514, 13.552], [7.943, 5.652, 6.22], [7.91, 9.407, 5.4], [10.351, 9.61, 9.66], [6.96, 10.434, 7.58], [2.031, 8.234, 10.523], [5.672, 6.67, 7.863], [6.789, 10.482, 5.959], [5.194, 10.15, 5.718], [2.137, 0.199, 9.559], [5.094, 4.14, 10.892], [5.534, 3.272, 6.625], [9.171, 9.914, 10.696], [0.074, 8.82, 5.923], [6.182, 8.06, 8.559], [6.534, 6.389, 6.532], [7.602, 4.289, 5.347], [2.514, 9.981, 6.017], [3.943, 3.288, 6.269], [4.306, 9.428, 10.066], [9.007, 8.393, 6.126], [3.633, 8.086, 10.754], [3.984, 0.674, 7.874], [2.973, 6.073, 6.438], [8.116, 2.613, 7.25], [3.692, 1.853, 5.515], [7.863, 2.744, 15.088], [1.699, 4.338, 9.586], [9.042, 3.619, 8.098], [3.614, 4.779, 5.615], [7.008, 1.477, 5.314], [0.269, 2.786, 11.204], [8.846, 6.849, 5.573], [1.011, 5.074, 12.155], [4.016, 5.568, 13.779], [8.65, 8.45, 7.724], [5.913, 5.393, 8.831], [3.754, 0.37, 9.461], [6.929, 9.814, 13.298], [9.194, 2.622, 10.985], [4.352, 2.811, 11.437], [5.5, 5.623, 10.411], [9.271, 9.053, 12.02], [7.479, 5.509, 14.836], [7.038, 2.917, 6.084], [7.747, 9.5, 10.013], [1.665, 5.462, 7.189], [5.112, 2.393, 12.829], [0.326, 6.515, 22.453], [9.762, 4.181, 14.049], [3.027, 4.744, 18.228], [7.967, 8.256, 20.444], [5.246, 1.261, 20.639], [4.062, 3.02, 18.773], [8.011, 3.004, 22.398], [3.939, 9.864, 18.844], [0.321, 3.015, 22.458], [5.089, 8.171, 18.032], [8.526, 6.941, 16.265], [1.398, 6.713, 16.146], [5.418, 5.486, 15.667], [0.319, 10.018, 22.459], [6.719, 4.756, 22.026], [3.0, 9.866, 15.197], [9.097, 9.634, 18.776], [3.13, 3.214, 14.516], [1.159, 5.143, 17.443], [8.041, 8.433, 15.14], [7.967, 4.754, 20.44], [8.011, 10.001, 22.404], [5.246, 4.761, 20.636], [1.469, 8.266, 22.03], [-0.004, 1.263, 20.642], [0.184, 9.631, 17.446], [2.716, 8.272, 20.443], [6.76, 9.289, 18.32], [5.507, 3.387, 15.394], [7.966, 1.253, 20.446], [5.246, 8.264, 20.638], [3.522, 5.627, 16.469], [7.682, 4.512, 18.357], [-0.006, 8.266, 20.643], [4.131, 3.011, 20.925], [6.717, 8.256, 22.028], [6.038, 4.955, 17.482], [0.723, 2.219, 15.514], [1.467, 1.266, 22.033], [8.016, 6.5, 22.399], [9.382, 3.01, 20.927], [4.492, 9.164, 16.466], [5.57, 3.009, 22.453], [2.762, 10.017, 22.403], [6.255, 7.287, 16.641], [7.051, 2.573, 17.706], [-0.003, 3.086, 17.24], [6.131, 9.298, 15.19], [2.986, 1.302, 18.316], [1.497, 10.353, 18.715], [3.015, 1.121, 16.342], [7.75, 0.7, 17.931], [2.717, 4.764, 20.44], [2.767, 6.516, 22.394], [2.764, 3.019, 22.401], [9.384, 6.51, 20.926], [2.082, 8.321, 17.427], [9.483, 6.376, 12.668], [8.238, 6.681, 18.431], [9.38, 10.013, 20.93], [6.716, 1.256, 22.03], [6.793, 0.613, 16.106], [5.573, 6.509, 22.45], [4.134, 6.512, 20.921], [4.05, 6.516, 18.855], [-0.004, 4.76, 20.642], [8.947, 4.556, 16.602], [10.2, 7.736, 17.074], [1.472, 4.763, 22.028], [4.13, 10.013, 20.928], [5.569, 10.009, 22.456], [2.717, 1.27, 20.446], [7.992, 8.367, 18.881], [6.618, 2.424, 16.108], [9.602, 1.081, 17.256], [7.852, 7.582, 12.699], [2.764, 7.809, 14.706], [10.148, 6.534, 15.001], [2.341, 2.049, 15.074], [2.808, 4.638, 14.139], [9.32, 3.246, 18.849], [1.96, 0.818, 13.974], [2.804, 3.213, 11.693], [4.574, 10.212, 14.213], [7.528, 1.299, 13.218], [4.61, 2.91, 14.215], [2.462, 9.047, 18.801], [5.46, 7.442, 14.305], [6.58, 6.36, 11.371], [3.826, 8.038, 12.356]]}, "run_times": ["melt and quench of 2 cells with the learned potential PET-MAD, 64 runs (162 atoms): 1,854 to 4,591 s each on 4 vCPUs (AMD EPYC, Intel Xeon).", "r²SCAN relaxation, 128 runs (162 atoms): 320 to 6,192 s each on 16 vCPUs (AMD EPYC, Intel Xeon).", "HSE06 single point, 4 runs (162 atoms): 455 to 1,738 s each on 16 vCPUs (AMD EPYC, Intel Xeon)."]}